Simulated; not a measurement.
{"formula": "VMoO5", "space_group": "P4/nmm", "property": "relaxed structure and ground state", "method": {"name": "PBE", "program": "dft", "in_general": "The crystal is relaxed with density functional theory in a plane-wave PAW code, using PBE, a GGA functional, with spin. DFT starts from a learned potential's guess (PET-MAD or PET-OMat) where that lies near the starting structure, and from the starting structure too where the guess goes far. A few collinear magnetic orders are tried wherever a moment survives, and the relaxation keeps the starting symmetry unless such an order lowers it. All this is at 0 K, for perfectly ordered crystals, without zero-point energy, spin–orbit coupling, a Hubbard U or long-range dispersion forces."}, "values": {"volume_Å3_per_atom": 15.18, "density_g_per_cm3": 3.54, "formation_energy_eV_per_atom": -2.153, "band_gap_eV": 0.71, "least_direct_gap_eV": 0.71, "magnetic_order": "antiferromagnetic", "net_spin_moment_μB_per_formula_unit": 0.0, "largest_atomic_spin_moment_μB": 0.49}, "structure": {"origin_choice": 2, "cell": {"a": 6.654, "c": 4.801}, "sites": [["V", "2c", 0.25, 0.25, 0.3208], ["Mo", "2a", 0.75, 0.25, 0], ["O", "2c", 0.25, 0.25, 0.6528], ["O", "8i", 0.25, 0.5328, 0.2161]], "relaxed_in": "PBE", "starting_structure": "a measured one from the Crystallography Open Database", "before_relaxation": {"space_group": "P4/n", "origin_choice": 2, "cell": {"a": 6.608, "c": 4.265}, "sites": [["V", "2c", 0.25, 0.25, 0.3395], ["Mo", "2a", 0.25, 0.75, 0], ["O", "2c", 0.25, 0.25, 0.7327], ["O", "8g", 0.0377, 0.7034, 0.7597]]}}, "measured": ["The calculation began from the structure of COD 1535988 (Acta Chemica Scandinavica 20, 722, 1966)."], "notes_on_the_results": {"notes": ["Relaxed VMoO₅: space group P4/nmm, 14 atoms in the primitive cell, 15.18 Å³ per atom, 3.54 g/cm³", "The crystal began in space group P4/n with 14 atoms in the primitive cell, and ended within 0.03 Å of this higher symmetry.", "Neighbours: V has 5 O (1 at 1.59 and 4 at 1.95 Å) [VO₅ square pyramid]. Mo has 4 O at 1.78 Å [MoO₄ tetrahedron]. O1 has 1 V at 1.59 Å. O2 has 1 Mo at 1.78 Å and 1 V at 1.95 Å (Mo–O–V 159°). The shortest V–Mo distance is 3.67 Å.", "The strongest bonds, judged by their lengths, form layers, and the shortest contact between those is V–O at 3.21 Å.", "DFT ends in this structure both from the starting structure and from a learned potential's guess.", "Formation energy: −2.153 eV per atom, from bcc V (space group Im-3m), bcc Mo (space group Im-3m) and O₂ molecules.", "Magnetism: antiferromagnetic, with no net moment. Spins are opposed in all of the V–V pairs at 4.80 Å and in none at 5.01 Å. The spins form (001) layers 1.7 to 3.1 Å apart, two up and two down. The moments within atomic spheres, whose radii are about 0.4 of each atom's shortest bond and so grow with it, are V ±0.49, O1 ±0.06 μB.", "This is the lowest state found from 17 collinear starts. On the structure relaxed from parallel spins, rougher runs with fewer k-points give the states these energies in meV per V, by the share of V–V pairs that are opposed: this order (all at 4.80 Å, none at 5.01 Å and none at 6.65 Å), −77; none at 4.80 Å, all at 5.01 Å and none at 6.65 Å, −77; none at 4.80 Å, half at 5.01 Å and half at 6.65 Å, −46; all at 4.80 Å, half at 5.01 Å and all at 6.65 Å, −37; parallel, 0. With each relaxed and with the full k-points, this state lies 76 meV per V below parallel spins. The list leaves out further states, from −36 up. In the list, the state at 0 is a metal.", "Band gap (PBE): 0.71 eV, direct. That is in the zone of the magnetic cell, which is twice as large as the crystal's primitive cell and folds its bands."]}, "run_times": {"this_calculation": ["PBE single point, 17 runs: from 5 s (14 atoms, 90 k-points, light settings) to 24 s (14 atoms, 90 k-points, spin-polarised, light settings) on 4 vCPUs, summing to 3.5 min.", "PBE single point, 5 runs (28 atoms, spin-polarised, light settings): from 6 s to 12 s (both of those: 48 k-points) on 16 vCPUs (AMD EPYC), summing to 41 s.", "PBE relaxation, 11 runs: from 5 s (14 atoms, 72 k-points, spin-polarised, 2 steps) to 49 s (28 atoms, 96 k-points, spin-polarised, 2 steps) on 16 vCPUs, summing to 3.1 min.", "PBE relaxation (14 atoms, 48 k-points, spin-polarised, 9 steps): 10 s on 4 vCPUs (AMD EPYC).", "PBE single point with band energies, 2 runs (28 atoms, 96 k-points, spin-polarised): 12 s (bands at 6 k-points) and 23 s (bands at 47 k-points) on 16 vCPUs (AMD EPYC).", "Together these used 84 vCPU-minutes."]}}